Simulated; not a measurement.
{"formula": "V5Sb", "space_group": "Cmmm", "property": "optical response and colour of a metal", "method": {"name": "r²SCAN", "program": "dft", "known_error": "In our tests on 21 metals, its reflectance near 633 nm missed the measured one by 4 percentage points in the median, but by 19 to 28 in copper, TiN and AuAl₂, and in an earlier test by 38 in VN."}, "notes": ["The spectrum is that of independent particles, without local fields or spin–orbit coupling. The free electrons' damping isn't calculated, but taken as 0.1 eV. The transitions between bands are smeared by 0.1 eV, and their lifetimes, which would smooth peaks and dips, are left out.", "A reflectance is a flat surface's at normal incidence, and the colour is that of its mirror reflection in daylight. They and ε are means over polarisations. The film is free-standing and has that mean ε, and the sunlight is AM1.5G. The sphere is far smaller than the wavelength, and a value for a range is a mean over photon energy. The dip is the lowest clear local minimum from 390 to 750 nm, and its place is only rough.", "These are the figures of the magnetic order that is given, and can change much with that order. The plasma energy and colour can be far off if the moments are false.", "The lowest plasmon is taken as the first energy at which ε₁ rises through zero with an ε₂ under 2, or under 5 if that zero is sharp. The strongest peak of energy loss can lie far higher. Over 8 eV ε₁ often grazes zero, so the plasmon can be many eV wide, and another zero could have counted. Its energy hasn't been tested against measurement."], "caution": "The crystal's structure or ground state is in some doubt; see the notes after the results.", "structure": {"cell": {"a": 4.269, "b": 12.481, "c": 3.265}, "sites": [["V", "2a", 0, 0, 0], ["V", "4i", 0, 0.322, 0], ["V", "4j", 0, 0.163, 0.5], ["Sb", "2c", 0.5, 0, 0.5]], "relaxed_in": "r²SCAN", "starting_structure": "a calculated one from the Alexandria database"}, "values": {"unscreened_plasma_energy_of_free_electrons_eV": 3.12, "least_unscreened_plasma_energy_over_polarisations_eV": 2.99, "polarisation_of_plasmon_and_onset": "along c", "lowest_plasmon_eV": 19.86, "interband_onset_eV": null, "reflectance_percent": {"450 nm": 56, "550 nm": 51, "633 nm": 51, "650 nm": 52}, "permittivity_at_633_nm": {"ε1": 5.7, "ε2": 21}, "dip_in_reflectance": {"wavelength_nm": 610, "reflectance_percent": 51}, "interband_ε2": {"0.5 eV": 69, "0.75 eV": 55, "1 eV": 45, "1.25 eV": 36, "1.5 eV": 29, "2 eV": 21, "3 eV": 25, "5 eV": 8.9}, "colour_CIELAB": {"L*": 77, "a*": 0, "b*": -4, "C*": 4}, "sunlight_absorbed_by_an_opaque_piece_percent": 42, "daylight_through_a_10_nm_film_percent": 19, "width_of_hyperbolic_range_eV": 0.0, "absorption_of_a_small_sphere_in_water_um2_per_um3": {"400 to 700 nm": 9.5, "700 to 1350 nm": 4.3}, "mean_interband_ε2_from_800_to_2500_nm": 45}, "ground_state": {"method": "r²SCAN", "program": "dft", "energy_above_hull_meV_per_atom": 83, "magnetic_order": "ferrimagnetic", "kind_of_order_is_decided_in_this_method": false}, "notes_on_the_results": {"notes": ["The free electrons' plasma energy is 3.12 eV (3.0 along a, 3.0 along b and 3.3 along c). The plasmon is given for light polarised along c, where the crystal conducts best. That polarisation's ε₁ first rises through zero at 0.67 eV, but with an ε₂ of 59 that is too damped to count as a plasmon. The lowest zero that is sharp, or has little loss, is the plasmon at 19.86 eV.", "Up to 8 eV, the mean ε₂ of the transitions between bands has a local peak of 27 at 2.8 eV. For light polarised along c, the ε₂ of the transitions between bands is already over 1 at 0.3 eV, the lowest energy that is looked at, so no onset is given. A clear window, in which it stays under 1 just above the plasmon, is looked for only where the plasmon lies under 5 eV.", "The absorption of a small sphere of it in water has no strong, clear peak between 0.5 and 5 eV, but rises to 59 μm² per μm³ by 5 eV. The sphere's plasmon needs ε₁ near −3.5 and a small ε₂.", "From 2.85 eV to 3.16 eV, ε₁ is negative for one polarisation and positive for another, and that is the widest of several such stretches. But to count as hyperbolic it has to be larger in size than ε₂ in both, and no such range is 0.05 eV wide. Within that stretch it comes nearest at 3.05 eV, where ε is −0.93 + 21i along a, 2.8 + 28i along b and −2.5 + 25i along c.", "The remaining notes are on the crystal's structure and ground state.", "The magnetic order is undecided, since the lowest states are too close to rank with confidence. DFT often gives a metal weak moments that the real one lacks, so this one's may not be real."]}, "run_times": {"this_property": ["r²SCAN single point with independent-particle optics (6 atoms, 960 k-points, 480-point k-mesh for the optics, 95 bands, k·p interpolation between the k-points, spin-polarised): 3.6 min on 4 vCPUs (Intel Xeon)."]}}